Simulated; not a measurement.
{"formula": "Fe5Al2", "space_group": "R-3m", "property": "orbital make-up of the electronic states", "method": {"name": "r²SCAN, with Löwdin's projections of the states", "program": "our DFT code", "known_error": "In our tests on 61 crystals, our DFT code and VASP agreed within 0.05 eV on a centre and 1 point on a share nine times in ten, but another choice of orbitals often changes a share by 10 to 60% of itself, and typically moves a centre by 0.1 eV, or by 0.3 for an early metal's d and 0.7 for a metal's p."}, "notes": ["Our DFT code projects the states on free atoms' orbitals, made orthogonal by Löwdin's method, and our own script averages over energy, so counts and shares are approximate.", "A shell's centre is the mean energy of the middle 80% of its filled states, over all its element's atoms, and its marks are the means around their 10% and 90% points. Its count includes its share of the bonds, so a formally empty shell has one too.", "Energies are from the Fermi level, and states are counted down to −12 eV, or −17 for Al 3p. A shell may have gaps between its marks, so its centre is a mean and needn't be a level. Weight in a distant band can pull a mark far out, and the centre too.", "Densities of states are of both spins, and are converged to about 5%, except beside narrow peaks and in dips. Those at the Fermi level are averaged over about 0.1 eV, so beside a steep edge they take in its tail.", "The rest of the states lies in shells that aren't named, such as most elements' outer s, or in no orbital, as between the atoms. Most metals' empty p shells aren't projected on, so their neighbours' counts and shares take in part of that weight.", "The remaining notes are on the crystal's structure and ground state.", "r²SCAN puts the magnetic metals Cr, Fe and Co too low in energy beside many of their compounds, so one that has been made can seem unstable, most of all where that element is among its competing phases.", "r²SCAN can give a metal moments that are too large, or that the real one lacks, and can choose the wrong order."], "values": {"filled_shells": {"Fe 3d": {"electrons_per_atom": 6.8, "centre_eV": -2.52, "lower_mark_eV": -4.5, "upper_mark_eV": -0.9}, "Al 3p": {"electrons_per_atom": 2.7, "centre_eV": -3.79, "lower_mark_eV": -6.9, "upper_mark_eV": -1.1}}, "states_at_the_fermi_level_per_eV_per_atom": 0.73, "mean_states_per_eV_per_atom_in_ranges_from_the_fermi_level": {"−1.5 to 0 eV": 0.93, "−0.3 to 0 eV": 0.59, "0 to 0.3 eV": 0.58, "0 to 1.5 eV": 0.53}, "shares_at_the_fermi_level_percent": {"Fe 3d": 81, "Al 3p": 10, "the rest": 10}, "states_at_the_fermi_level_per_eV_per_atom_of_its_element": {"Fe 3d": 0.83, "Al 3p": 0.24}}, "structure": {"cell": {"a": 4.098, "c": 17.592}, "sites": [["Fe", "3a", 0, 0, 0], ["Fe", "6c", 0, 0, 0.1472], ["Fe", "6c", 0, 0, 0.285], ["Al", "6c", 0, 0, 0.4249]], "relaxed_in": "r²SCAN", "starting_structure": "a guess, made by putting other elements into another crystal's structure, and relaxing or resizing it with learned potentials"}, "ground_state": {"method": "r²SCAN", "program": "our DFT code", "energy_above_hull_meV_per_atom": 17, "magnetic_order": "ferromagnetic"}, "notes_on_the_results": {"notes": ["Within 1.5 eV of the Fermi level the density of states, per eV and atom and averaged over about 0.1 eV, is highest (1.76) at −1.45 eV. Within 1.5 eV of the Fermi level it is lowest (0.34) at −0.40 eV."]}, "run_times": {"this_property": ["Our DFT code, r²SCAN single point with density of states (7 atoms, 10×10×10 k-mesh, 19×19×19 k-mesh for the density of states, spin-polarised): 37 s on 16 vCPUs (AMD EPYC)."]}}